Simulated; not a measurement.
{"formula": "Tl3VS4", "space_group": "I-43m", "property": "the paramagnet's gap, local moments and mass enhancement, from its d electrons' repulsion", "method": {"name": "DFT+DMFT, starting from the crystal as relaxed in r²SCAN+rVV10", "program": "w2dynamics 1.1.5; Quantum ESPRESSO 7.5; TRIQS 4.0.2", "settings": {"double_counting": "fixed", "kelvin": 600, "anion_u": true}, "run_in": "r²SCAN+DMFT at 600 K with a fixed double counting", "by_quantity": ["band gap: r²SCAN+DMFT at 600 K with a fixed double counting, paramagnetic"], "in_general": "Dynamical mean-field theory solves open d shells' density–density repulsion by quantum Monte Carlo, without magnetic order, spin–orbit coupling or correlations between atoms. It starts from DFT, with a fixed U lowering anions' p levels. U is from linear response (±0.5 eV), and J 70% of the atom's. Gaps are mostly within 1 eV of measurement (Fe₂O₃'s is nearly doubled), γ within about threefold. Some Mott insulators stay metallic. Its bands are r²SCAN's, or PBEsol's if that loop fails, lets a d count run away or loses a high spin. In our tests its gaps on r²SCAN's and PBEsol's bands differed by up to about 0.8 eV, either way. On r²SCAN's its γ was lower in 9 of 10 metals, typically by 15%, and so further below measurement in 8. On r²SCAN's bands over a third of the high-spin oxides of Mn, Fe and Co didn't settle, and so got no values. On PBEsol's, the fluoride MnF₂'s gap is 2 to 4 eV too narrow. Quantum ESPRESSO gives the bands and U. TRIQS gives the orbitals and lattice sums, and w2dynamics the Monte Carlo, which TRIQS repeats. Our own scripts run the loop, fit the self-energy, and derive gaps, masses and γ.", "caveats": ["A broad band may give none, though it holds many states. The gap is found from a self-energy that is continued from imaginary frequencies, so gaps that differ by under about 0.4 eV may differ only by noise.", "Hund's coupling, the double counting and the use of a U on anions were chosen here to suit measured gaps, masses and heat capacities, perhaps including this crystal's."]}, "notes": ["DFT+DMFT of the paramagnet at 600 K, by w2dynamics and TRIQS on Quantum ESPRESSO's r²SCAN bands without spin (with a GGA's pseudopotentials). The p levels are lowered by a fixed U, from linear response in other compounds: 3 eV on S. The d shells have U from linear response in PBEsol and J at 70% of the free atom's: 4.8 and 0.64 eV for V. The double counting is fixed at the bands' own d counts, which holds the shells near those, in place of the density's feedback."], "values": {"paramagnet's_state_by_DMFT_(insulator_semimetal_bad_metal_damped_metal_or_Fermi_liquid)": "insulator", "paramagnet's_gap_by_DMFT_in_eV": 2.2, "magnetic_ions'_share_of_the_states_at_the_poorer_edge_of_the_gap_by_DMFT_taken_as_0_if_there_is_no_gap_or_a_wide_band_sets_it_in_%": 0, "mass_enhancement_by_DMFT": null, "electronic_heat_capacity_coefficient_γ_by_DMFT_per_formula_unit_in_mJ/(mol_K²)": null, "paramagnet's_largest_lasting_local_moment_along_one_axis_by_DMFT_in_μB": 0.0, "largest_instantaneous_local_moment_along_one_axis_by_DMFT_in_μB": 1.7}, "structure": {"cell": {"a": 7.503}, "sites": [["Tl", "6b", 0, 0.5, 0.5], ["V", "2a", 0, 0, 0], ["S", "8c", 0.1657, 0.1657, 0.1657]], "relaxed_in": "r²SCAN+rVV10", "starting_structure": "a measured one from the Crystallography Open Database"}, "notes_on_the_results": {"notes": ["The paramagnet is an insulator, with a gap of 2.2 eV, where the bands have a gap of 2.3 eV. In their nearest 0.5 eV, the main bodies of states are 10% V d on the filled side and 64% V d on the empty one.", "V's d shell holds 3.72 electrons with its share of the bonds (3.75 in the bands), and that number fluctuates by ±1.02. Electrons in each orbital: e 0.63 × 2; t₂ 0.82 × 3.", "V's moment is 1.70 μB at any instant, as a root mean square along one axis, and 0.03 μB of that lasts rather than being screened. Its d states peak at about −2.7, +1.3 and +2.1 eV from the middle of the gap. Peaks that lie over 1 eV away are rough, and may merge. A broad band may give none, though it holds many states. The gap is found from a self-energy that is continued from imaginary frequencies, so gaps that differ by under about 0.4 eV may differ only by noise."]}, "run_times": {"this_calculation": ["Quantum ESPRESSO, DFPT@PBEsol linear-response Hubbard U with its ground state (8 atoms, 1 perturbed atom, coarse k- and q-meshes): 42 s on 16 vCPUs (AMD EPYC)."]}}